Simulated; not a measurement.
{"formula": "LuPd3", "space_group": "Pm-3m", "property": "Bader charges", "method": {"name": "r²SCAN, with Bader's analysis of the density", "program": "our DFT code", "known_error": "In our tests on over 100 crystals, our DFT code's and VASP's mean charges of an element differed by 0.01 e in the median, and by about 0.3 e at most, in perchlorates, where our DFT code's match a calculation with all the electrons."}, "notes": ["A Bader charge is not an oxidation state: in a salt it's usually smaller, and in an alloy it also counts how the atoms share the space.", "Our own script averages the atoms' charges, and gives any maximum of the density on a bond between two like atoms of a non-metal or metalloid to those atoms.", "Electrons between the atoms, as in an electride, count as an atom's unless the density has a maximum there."], "values": {"mean_charges_e": {"Lu": 1.69, "Pd": -0.56}, "mean_basin_volumes_Å3": {"Lu": 12.8, "Pd": 17.9}}, "structure": {"cell": {"a": 4.049}, "sites": [["Lu", "1a", 0, 0, 0], ["Pd", "3c", 0, 0.5, 0.5]], "relaxed_in": "r²SCAN", "starting_structure": "a measured one from the Crystallography Open Database"}, "ground_state": {"method": "r²SCAN", "program": "our DFT code", "energy_above_hull_meV_per_atom": 0, "magnetic_order": "none"}, "run_times": {"this_property": ["Our DFT code, r²SCAN single point with Bader charges (4 atoms, 3,456 k-points): 13 s on 4 vCPUs (Intel Xeon)."]}}